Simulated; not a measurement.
{"formula": "Ag2RuF6", "space_group": "C2/m", "property": "effective masses", "method": {"name": "r²SCAN without spin–orbit coupling or phonons, as the bare bands' conductivity masses, averaged over each edge's carriers at 300 K", "program": "The DFT code and BoltzTraP2 26.3.1", "known_error": "We have no test on magnets or on bands as narrow as its electrons' and holes', whose masses depend strongly on the functional, and whose real carriers often hop as small polarons."}, "notes": ["A carrier's mass is the harmonic mean over directions.", "The distance to the next band is the least at one k-point, among the states within 0.1 eV of the edge.", "The masses are averaged over magnetic domains.", "The moments are held in their order, which a real crystal may have lost at 300 K. Another order, even of nearly the same energy, can halve or double a heavy mass.", "Values are capped at 50 mₑ. A heavier mass is only rough, and the interpolation's noise can make it far too light.", "The remaining notes are on the crystal's structure and ground state.", "r²SCAN can choose the wrong magnetic order, or give one to a crystal that really has none."], "caution": "Some of these results are doubtful; see the notes after them.", "structure": {"cell": {"a": 5.8, "b": 9.318, "c": 4.917, "beta": 94.96}, "sites": [["Ag", "4g", 0, 0.3472, 0], ["Ru", "2c", 0, 0, 0.5], ["F", "4i", 0.2637, 0, 0.2989], ["F", "8j", 0.1436, 0.1479, 0.7407]], "relaxed_in": "r²SCAN", "starting_structure": "a calculated one, made by putting other elements into a structure from the Materials Project or the Crystallography Open Database and relaxing it with the learned potential PET-OMat"}, "values": {"electron_mass_mₑ": 36, "electron_masses_by_direction_mₑ": {"at 14° from the normal to the ab plane": 26, "along b": 29, "at 14° from a": "over 50"}, "electron_density_of_states_mass_mₑ": 17, "effective_density_of_conduction_states_at_300_K_per_cm3": 1.8e+21, "distance_to_the_next_conduction_band_of_its_spin_eV": 0.0, "hole_mass_mₑ": 8.1, "hole_masses_by_direction_mₑ": {"along b": 5.5, "at 14° from [101]": 7.3, "at 5° from [10−1]": 20}, "hole_density_of_states_mass_mₑ": 9.1, "effective_density_of_valence_states_at_300_K_per_cm3": 6.9e+20, "distance_to_the_next_valence_band_of_its_spin_eV": 0.58}, "ground_state": {"method": "r²SCAN", "program": "dft", "energy_above_hull_meV_per_atom": 0, "magnetic_order": "antiferromagnetic", "kind_of_order_is_decided_in_this_method": false}, "notes_on_the_results": {"notes": ["Electrons: 26.5 mₑ at 14° from the normal to the ab plane, 29.2 along b and 96 at 14° from a, with a harmonic mean of 36.3. Their density-of-states mass, with all bands and valleys, is 17.2 mₑ. At the edge's own wavevector, the next band of its spin lies 0.07 eV higher. Among the states within 0.1 eV of the edge, that vertical distance falls to zero.", "The gap of these bands, 0.65 eV, is well under HSE06's, 2.40, so their edges may be other states than the real ones, or have other shapes.", "The magnetic cell is twice as large as the crystal's primitive cell. That folds the bands, so the next band can be the same one, brought from another wavevector.", "The remaining notes are on the crystal's structure and ground state.", "The magnetic order is undecided, since the lowest states are too close to rank with confidence.", "The gap depends on the order: in r²SCAN and on the same k-points, another state, with a net moment of 2.0 μB per formula unit, has a gap that is 0.12 eV narrower.", "Without a U, the gap in r²SCAN of a compound with moments on an open d shell can be several times too narrow.", "The ground state leaves out spin–orbit coupling, which is strong on Ru, and can change or remove the moments, and with them the order and any gap."]}, "run_times": {"this_property": ["r²SCAN single point with band energies, 4 runs (18 atoms, 162 k-points, spin-polarised): from 30 s (bands at 110 k-points) to 56 s (bands at 320 k-points) on 16 vCPUs (AMD EPYC), summing to 3.0 min.", "BoltzTraP2, band interpolation and Boltzmann transport (18 atoms, 6 bands, 360 irreducible k-points): 5 s on 4 vCPUs (AMD EPYC).", "Together these used 48 vCPU-minutes."]}}